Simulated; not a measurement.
{"formula": "Ce2Zr2O7", "space_group": "Fd-3m", "property": "refractive index and optical absorption", "method": {"name": "r²SCAN+U by independent particles, moved to HSE06's gap, without excitons, local fields, phonons or spin–orbit coupling", "program": "dft", "known_error": "We have no test on magnets, and in our tests on 54 other crystals with direct gaps over 1.2 eV, it missed the refractive index measured below the gap by 3% on average."}, "notes": ["In a magnet one shift for all transitions is crude, and those within an ion's own shell, which colour many such crystals, are missing. r²SCAN+U misplaces the f levels of Ce, so the transitions from or to them are unreliable.", "Spin–orbit coupling, which is left out, splits a partly filled f shell, and may change the gap and this spectrum markedly.", "The onsets share the error of HSE06's gap. We have no test on such magnets, and in our tests on 44 magnetic insulators of 3d metals HSE06 missed the measured gap by 0.7 eV on average.", "The remaining notes are on the crystal's structure and ground state.", "In our tests on UO₂, CeO₂ and CeF₃, the gap in r²SCAN+U was about 1 to 3 eV too narrow (against the measured gaps in Chen and Kaltsoyannis, J. Phys. Chem. C 126, 11426, 2022; Lukens et al., Chemical Science, 2023; and Itoh et al., Journal of Luminescence, 2009).", "r²SCAN+U can choose the wrong magnetic order, or give one to a crystal that really has none."], "caution": "Some of these results are doubtful; see the notes after them.", "values": {"refractive_index_at_long_wavelengths": 2.02, "electronic_permittivity": 4.08, "refractive_index_at_589_nm": 2.06, "abbe_number": 35, "onset_of_direct_absorption_at_1_per_μm_eV": 3.37, "onset_above_band_gap_eV": 0.06, "onset_of_direct_absorption_at_10_per_μm_eV": 6.55, "direct_absorption_at_589_nm_per_μm": 0, "efficiency_of_an_ideal_solar_cell_0.5_μm_thick_by_direct_absorption_percent": 1.7}, "structure": {"origin_choice": 2, "cell": {"a": 10.756}, "sites": [["Ce", "16c", 0, 0, 0], ["Zr", "16d", 0.5, 0.5, 0.5], ["O", "8a", 0.125, 0.125, 0.125], ["O", "48f", 0.4171, 0.125, 0.125]], "relaxed_in": "r²SCAN+U (U = 1 eV on Ce)", "starting_structure": "a calculated one from the Materials Project"}, "ground_state": {"method": "r²SCAN+U", "program": "dft", "energy_above_hull_meV_per_atom": 0, "magnetic_order": "ferromagnetic", "kind_of_order_is_decided_in_this_method": false}, "notes_on_the_results": {"notes": ["Every transition is moved up by 1.53 eV, which makes the least direct gap 3.32 eV, as in HSE06. That is also its band gap.", "The transition across r²SCAN+U's least direct gap, at Γ, is forbidden or nearly so: its Kane energy 2|p|²/m is under 0.01 eV. No transition at that point up to 3.0 eV higher has a mean Kane energy of 1 eV.", "The polarisations' onsets lie close together: their spread, from where one reaches 1 per μm to where all do, is 0.01 eV.", "Up to 10 eV, the mean ε₂, smoothed, has peaks of 0.37 at 3.6 eV, 0.29 at 4.4 eV, 0.29 at 5.0 eV and 6.7 at 8.1 eV.", "The order of its spins splits polarisations that the given structure makes alike, so the spread of the onsets is unsure, and the birefringence may owe something to that order.", "The remaining notes are on the crystal's structure and ground state.", "The magnetic order is undecided, since the lowest states are too close to rank with confidence.", "An order of the f orbitals shifts atoms by up to 0.01 Å, which is averaged out in the structure that is given."]}, "run_times": {"this_property": ["HSE06 single point with band energies (22 atoms, 3×3×3 k-mesh, bands at 6 k-points, spin-polarised): 52 min on 16 vCPUs (AMD EPYC).", "r²SCAN+U single point with independent-particle optics, 2 runs (22 atoms, 128 k-points, spin-polarised): 69 s (1 k-point for the optics, 100 empty bands) and 18 min (135 empty bands) on 16 vCPUs (AMD EPYC).", "Together these used 19 vCPU-hours."]}}